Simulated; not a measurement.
{"formula": "YbSiO2(OH)2", "space_group": "P2_1/c", "property": "electric field gradients and quadrupole couplings", "method": {"name": "r²SCAN+rVV10", "program": "dft", "known_error": "In our tests on 74 crystals, 83 quadrupole couplings of various elements lay typically 10% from the measured ones, and within 25% four times in five, though small ones can be far off."}, "notes": ["The gradients are for atoms at rest. Vzz is the tensor's principal value of largest size. A coupling is the size of eQVzz/h, for the isotope's tabulated quadrupole moment Q (Stone, IAEA, INDC(NDS)-0833, 2021). A site's number counts its element's sites in the structure's order.", "Spin–orbit coupling is left out, which can move the gradients at and beside Yb. In our tests it moved some heavy elements' by next to nothing, and Bi's in Bi₂Se₃ by over half.", "Our tests had no ²H. Where water or a CH₃, NH₃ or NH₄ group turns, a measured coupling is an average, and can be far smaller.", "The remaining notes are on the crystal's structure and ground state.", "r²SCAN binds trivalent Yb too weakly, by about 0.6 eV for each Yb atom beyond its usual error, and divalent YbCl₂ by 0.4, in our tests against measurement.", "r²SCAN puts ytterbium's filled 4f states too high, so the real gap may be much wider than r²SCAN's."], "caution": "Some of these results are doubtful; see the notes after them.", "values": {"sites": {"Yb": {"Vzz_1e21_V_per_m2": null}, "H1": {"Vzz_1e21_V_per_m2": 2.51, "asymmetry": 0.08, "isotope": "2H", "quadrupole_coupling_size_MHz": 0.174, "highest_NQR_line_MHz": 0.134}, "H2": {"Vzz_1e21_V_per_m2": 2.01, "asymmetry": 0.09, "isotope": "2H", "quadrupole_coupling_size_MHz": 0.139, "highest_NQR_line_MHz": 0.108}, "Si": {"Vzz_1e21_V_per_m2": 3.01, "asymmetry": 0.98}, "O1": {"Vzz_1e21_V_per_m2": 4.19, "asymmetry": 0.15, "Vzz_axis": "towards a neighbouring Si", "isotope": "17O", "quadrupole_coupling_size_MHz": 2.59, "highest_NQR_line_MHz": 0.774}, "O2": {"Vzz_1e21_V_per_m2": 4.11, "asymmetry": 0.52, "Vzz_axis": "towards a neighbouring Si", "isotope": "17O", "quadrupole_coupling_size_MHz": 2.54, "highest_NQR_line_MHz": 0.727}, "O3": {"Vzz_1e21_V_per_m2": 8.28, "asymmetry": 0.59, "Vzz_axis": "at 18° to the line to its nearest atom, an H", "isotope": "17O", "quadrupole_coupling_size_MHz": 5.12, "highest_NQR_line_MHz": 1.45}, "O4": {"Vzz_1e21_V_per_m2": 9.65, "asymmetry": 0.79, "Vzz_axis": "at 17° to the line to its nearest atom, an H", "isotope": "17O", "quadrupole_coupling_size_MHz": 5.97, "highest_NQR_line_MHz": 1.64}}}, "structure": {"cell": {"a": 5.025, "b": 5.925, "c": 11.631, "beta": 98.56}, "sites": [["Yb", "4e", 0.0622, 0.1668, 0.3619], ["H", "4e", 0.3882, 0.7278, 0.4666], ["H", "4e", 0.4907, 0.0755, 0.7553], ["Si", "4e", 0.214, 0.2033, 0.1178], ["O", "4e", 0.0749, 0.718, 0.9479], ["O", "4e", 0.2229, 0.5285, 0.6908], ["O", "4e", 0.2932, 0.0977, 0.7197], ["O", "4e", 0.4094, 0.2258, 0.0172]], "relaxed_in": "r²SCAN+rVV10", "starting_structure": "a calculated one from the Open Quantum Materials Database"}, "ground_state": {"method": "r²SCAN+rVV10", "program": "dft", "energy_above_hull_meV_per_atom": 136, "magnetic_order": "none"}, "notes_on_the_results": {"notes": ["In 10²¹ V/m², Vzz comes out as +8.35 (asymmetry 0.34) at Yb. That isn't given as a value, since the f shell may be partly filled, and this calculation can't be relied on for which of its orbitals are filled.", "By Löwdin's projections, O1's p orbital along the axis of Vzz holds 1.63 electrons, and the two across it 1.74 each on average; O3's p orbital along the axis of Vzz holds 1.53 electrons, and the two across it 1.78 each on average; O4's p orbital along the axis of Vzz holds 1.52 electrons, and the two across it 1.79 each on average. These counts move charge from anions to cations, so they compare only between sites with like neighbours, and to about 0.03 electron. In our tests such counts followed large changes of a gradient, but not always those of about 10%.", "Where the asymmetry is near 1, Vzz's sign and axis say little.", "The remaining notes are on the crystal's structure and ground state.", "Spin–orbit coupling takes the ground state's density of states at the Fermi level from 0.00 to 3.28 per eV per atom."]}, "run_times": {"this_property": ["r²SCAN+rVV10 single point with electric field gradients, 2 runs (32 atoms): 20 s (168 k-points) and 59 s (288 k-points) on 16 vCPUs (Intel Xeon).", "r²SCAN+rVV10 single point (32 atoms, 280 k-points): 50 s on 16 vCPUs (Intel Xeon).", "Together these used 34 vCPU-minutes."]}}